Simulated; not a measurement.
{"subject": "Diffusion of C along the Σ13 (431)[-111] symmetric tilt boundary of W (bcc)", "series": ["Solutes and the host's own atoms diffusing along the Σ13 (431)[-111] symmetric tilt boundary of W (bcc), in which the moving element changes", "Diffusion of C along grain boundaries of W (bcc), in which the boundary changes", "Diffusion of C along the Σ13 (431)[-111] symmetric tilt boundary of metals, in which the host changes"], "method": "Plane-wave PAW r²SCAN, at a cutoff of 390 eV, with no spin–orbit coupling, zero-point energy, tunnelling or entropy. The periodic cell has 160 sites and one defect, 10.4 Å from its images. Its size is fixed, as are the atoms at its second boundary, 12.7 Å away. The perfect crystal's cell has 128 sites, and meshes that are about as dense. A learned potential proposed the defect's forms and the hops between them, some of several atoms at once, within about 4.5 Å of the boundary. An optimiser of ours then relaxed on r²SCAN's forces the forms that might be lowest, and the forms and saddles of the lowest routes, aiming at 0.03 eV/Å, on 4 k-points and with a Gaussian smearing of 0.25 eV. Those runs had no spin. Hops in which atoms pass from site to site in a ring round the cell were left out. Each relaxed hop was traced from end to end, in steps that move no atom by more than about 1 Å, so a short one may have no points but its ends and its top. No frequencies were calculated. Each energy is a single point on 24 k-points, with a search for lower electronic states, extrapolated from a smearing of 0.15 eV. There the program solves a few k-points and interpolates to the rest, and the search's trials take a coarser mesh. The other methods are such single points on r²SCAN's deciding structures, on 24 k-points, scaled to their own volume of W: PBEsol (390 eV, lengths × 0.9952) and RPBE (390 eV, lengths × 1.0091). Lengths, charges and moments are r²SCAN's. A route is a chain of hops that carries C on without end, at least partly along the named direction, and its migration barrier is its highest point over that defect's lowest form. Each activation energy counts from the lowest state in its own cell, so where the boundary binds the mover it can have a higher one than the crystal and still carry more. An activation energy adds the cost of forming that defect from the lowest state of C in the same cell, with the host's atoms taken from or given to the perfect crystal. C was made to travel only as an interstitial.", "known_errors": "In random cases without a gap, a second search, twice as hard and on another potential, changed the easiest direction's value by 0.03 eV on average (2% of the mean value), and by over 0.1 eV in 4 of 32, and the other direction's by 0.02 eV on average (1% of the mean value), and by over 0.1 eV in 3 of 32. In tests, mostly of metals' grain boundaries, a new search in a cell of about twice the area changed the easiest direction's value by 0.15 eV on average (8% of the mean value), and by over 0.1 eV in 7 of 12, and the other direction's by 0.13 eV on average (6% of the mean value), and by over 0.1 eV in 3 of 11. One ordered boundary or interface at 0 K isn't a real one, which is more disordered and has many routes.", "lab_check": "This sort missed its lab check, of activation energies in metals. Differences between guests in one metal were off by 0.41 eV, or 148% of their measured size. Differences between metals' self-diffusion were off by 0.50 eV, or 54% of their measured size. Most guests' measurements are of the triple product, which includes segregation, and were compared with the route's top over the guest in the perfect crystal. The median of three of our higher-energy boundaries stood for a polycrystal. Each was taken in its easiest direction, though a real polycrystal needs the harder ones too.", "clean_boundary": {"method": "r²SCAN", "crystal": "bcc", "sigma": 13, "disorientation_deg": 27.8, "energy_J_m2": 2.544, "excess_volume_A": 0.31, "work_of_separation_J_m2": 5.02, "roomiest_hole_radius_A": 2.1, "roomiest_hole_radius_in_the_bulk_A": 1.77, "repeat_in_coincidence_cells": 1, "found_by": "A search of 2,739 trials on interatomic potentials, ranked by the learned PET-MAD, varied the grains' slide, the boundary's number of atoms and its repeat, at the crystal's composition. r²SCAN relaxed the lowest candidates, and this is the lowest of those that ended soundly, or the simplest that ties with it."}, "in_the_perfect_crystal": [{"defect": "C on a site", "searched": {"PET-MAD": {"starts": 5, "forms": 1}, "r²SCAN": {"forms": 1}}, "forms": [{"form": "A", "C": {"neighbours_A": {"W": [2.12, 2.14, 2.14, 2.14, 2.14]}, "next_atom_beyond_those_A": 3.44, "Voronoi_volume_A3": 13.2, "from_the_nearest_W_site_A": 1.32, "Bader_charge_e": -1.48}, "over_the_lowest_form_eV": {"r²SCAN": 0.0}}], "lowest_form_over_the_lowest_state_of_C_here_eV": {"r²SCAN": 1.44, "PBEsol": 1.27, "RPBE": 1.24}}, {"defect": "C as an interstitial", "searched": {"PET-MAD": {"starts": 18, "forms": 1, "paths": 8}, "r²SCAN": {"forms": 1, "paths": 1}}, "forms": [{"form": "A", "C": {"neighbours_A": {"W": [1.93, 1.93, 2.2, 2.2, 2.2, 2.2]}, "next_atom_beyond_those_A": 3.55, "Voronoi_volume_A3": 9.3, "Bader_charge_e": -1.72}, "over_the_lowest_form_eV": {"r²SCAN": 0.0}}], "lowest_form_over_the_lowest_state_of_C_here_eV": {"r²SCAN": 0.0, "PBEsol": 0.0, "RPBE": 0.0}, "main_hops": [{"hop": 1, "between_forms": ["A", "A"], "atoms_that_move_A": [["C", 1.58]], "C_at_the_top": {"neighbours_A": {"W": [1.98, 1.98, 1.98, 1.99]}, "next_atom_beyond_those_A": 2.84, "Voronoi_volume_A3": 10.2, "Bader_charge_e": -1.51}, "top_over_its_two_ends_eV": {"r²SCAN": [1.61, 1.61]}, "top_over_the_lowest_form_eV": {"r²SCAN": 1.61}}], "lowest_route_in_any_direction": {"hops_in_a_repeat": 2, "repeat_A": 3.17, "highest_hop": 1, "migration_barrier_eV": {"r²SCAN": 1.61, "PBEsol": 1.56, "RPBE": 1.48}}}], "at_the_boundary": [{"defect": "C on a site", "searched": {"PET-MAD": {"starts": 23, "forms": 8}, "r²SCAN": {"forms": 3}}, "forms": [{"form": "A", "C": {"height_A": 0.68, "neighbours_A": {"W": [2.07, 2.08, 2.15, 2.17, 2.19]}, "next_atom_beyond_those_A": 3.39, "Voronoi_volume_A3": 12.7, "from_the_nearest_W_site_A": 1.38, "Bader_charge_e": -1.54}, "over_the_lowest_form_eV": {"r²SCAN": 0.0}}], "lowest_form_over_the_lowest_state_of_C_here_eV": {"r²SCAN": 1.47, "PBEsol": 1.43, "RPBE": 1.38}}, {"defect": "C as an interstitial", "searched": {"PET-MAD": {"starts": 105, "forms": 19, "paths": 113}, "r²SCAN": {"forms": 5, "paths": 6}}, "forms": [{"form": "A", "C": {"height_A": 0.74, "neighbours_A": {"W": [2.11, 2.14, 2.17, 2.22, 2.3, 2.34]}, "next_atom_beyond_those_A": 2.89, "Voronoi_volume_A3": 11.1, "Bader_charge_e": -1.6}, "over_the_lowest_form_eV": {"r²SCAN": 0.0}}, {"form": "B", "C": {"height_A": 1.29, "neighbours_A": {"W": [2.07, 2.09, 2.15, 2.17, 2.19, 2.22]}, "next_atom_beyond_those_A": 3.25, "Voronoi_volume_A3": 10.2, "Bader_charge_e": -1.68}, "over_the_lowest_form_eV": {"r²SCAN": 0.0}}, {"form": "C", "C": {"height_A": 1.8, "neighbours_A": {"W": [2.04, 2.07, 2.18, 2.21, 2.21, 2.24]}, "next_atom_beyond_those_A": 3.44, "Voronoi_volume_A3": 10.5, "Bader_charge_e": -1.67}, "host_atoms_well_off_their_sites": 1, "over_the_lowest_form_eV": {"r²SCAN": 0.32}}, {"form": "D", "C": {"height_A": 0.7, "neighbours_A": {"W": [2.07, 2.07, 2.08, 2.08, 2.22]}, "next_atom_beyond_those_A": 3.13, "Voronoi_volume_A3": 11.7, "Bader_charge_e": -1.51}, "over_the_lowest_form_eV": {"r²SCAN": 0.33}}, {"form": "E", "C": {"height_A": 0.64, "neighbours_A": {"W": [2.0, 2.0, 2.12, 2.13, 2.33, 2.54]}, "next_atom_beyond_those_A": 3.58, "Voronoi_volume_A3": 11.0, "Bader_charge_e": -1.63}, "over_the_lowest_form_eV": {"r²SCAN": 0.6}}], "lowest_form_over_the_lowest_state_of_C_here_eV": {"r²SCAN": 0.0, "PBEsol": 0.0, "RPBE": 0.0}, "main_hops": [{"hop": 1, "between_forms": ["A", "D"], "atoms_that_move_A": [["C", 1.46]], "C_at_the_top": {"height_A": 0.59, "neighbours_A": {"W": [2.04, 2.06, 2.14, 2.15]}, "next_atom_beyond_those_A": 2.65, "Voronoi_volume_A3": 11.9, "Bader_charge_e": -1.46}, "top_over_its_two_ends_eV": {"r²SCAN": [0.38, 0.05]}, "top_over_the_lowest_form_eV": {"r²SCAN": 0.38}}, {"hop": 2, "between_forms": ["A", "D"], "atoms_that_move_A": [["C", 1.82]], "C_at_the_top": {"height_A": 0.54, "neighbours_A": {"W": [2.03, 2.04]}, "next_atom_beyond_those_A": 2.32, "Voronoi_volume_A3": 11.8, "Bader_charge_e": -1.44}, "top_over_its_two_ends_eV": {"r²SCAN": [0.68, 0.35]}, "top_over_the_lowest_form_eV": {"r²SCAN": 0.68}}, {"hop": 3, "between_forms": ["A", "E"], "atoms_that_move_A": [["C", 1.82]], "C_at_the_top": {"height_A": 0.02, "neighbours_A": {"W": [2.04, 2.13, 2.14, 2.2, 2.26]}, "next_atom_beyond_those_A": 3.04, "Voronoi_volume_A3": 11.8, "Bader_charge_e": -1.46}, "top_over_its_two_ends_eV": {"r²SCAN": [0.94, 0.34]}, "top_over_the_lowest_form_eV": {"r²SCAN": 0.94}}, {"hop": 4, "between_forms": ["B", "C"], "atoms_that_move_A": [["C", 1.94]], "C_at_the_top": {"height_A": 1.66, "neighbours_A": {"W": [1.99, 2.03, 2.11]}, "next_atom_beyond_those_A": 2.61, "Voronoi_volume_A3": 12.0, "Bader_charge_e": -1.35}, "top_over_its_two_ends_eV": {"r²SCAN": [1.52, 1.2]}, "top_over_the_lowest_form_eV": {"r²SCAN": 1.52}}, {"hop": 5, "between_forms": ["C", "E"], "atoms_that_move_A": [["C", 1.63], ["W", 0.87]], "C_at_the_top": {"height_A": 1.26, "neighbours_A": {"W": [2.03, 2.04, 2.04, 2.05]}, "next_atom_beyond_those_A": 2.64, "Voronoi_volume_A3": 11.3, "Bader_charge_e": -1.52}, "top_over_its_two_ends_eV": {"r²SCAN": [1.22, 0.95]}, "top_over_the_lowest_form_eV": {"r²SCAN": 1.54}}, {"hop": 6, "between_forms": ["B", "D"], "atoms_that_move_A": [["C", 2.57]], "C_at_the_top": {"height_A": 0.67, "neighbours_A": {"W": [1.94, 1.96, 2.11, 2.12, 2.14]}, "next_atom_beyond_those_A": 3.16, "Voronoi_volume_A3": 10.7, "Bader_charge_e": -1.6}, "top_over_its_two_ends_eV": {"r²SCAN": [1.81, 1.48]}, "top_over_the_lowest_form_eV": {"r²SCAN": 1.81}}], "lowest_route_along_[-111]": {"hops_in_a_repeat": 2, "repeat_A": {"[-111]": 2.74, "[2-57]": 0.0}, "highest_hop": 2, "migration_barrier_eV": {"r²SCAN": 0.68, "PBEsol": 0.75, "RPBE": 0.74}}, "lowest_route_along_[2-57]": {"hops_in_a_repeat": 10, "repeat_A": {"[-111]": 4.57, "[2-57]": 9.33}, "highest_hop": 6, "migration_barrier_eV": {"r²SCAN": 1.81, "PBEsol": 1.89, "RPBE": 1.7}}}], "result": {"in the perfect crystal": {"carried_in_r²SCAN_by": "C as an interstitial", "activation_energy_eV": {"r²SCAN": 1.61, "PBEsol": 1.56, "RPBE": 1.48}}, "along [-111]": {"carried_in_r²SCAN_by": "C as an interstitial", "activation_energy_eV": {"r²SCAN": 0.68, "PBEsol": 0.75, "RPBE": 0.74}}, "along [2-57]": {"carried_in_r²SCAN_by": "C as an interstitial", "activation_energy_eV": {"r²SCAN": 1.81, "PBEsol": 1.89, "RPBE": 1.7}}, "segregation_energy_eV_negative_if_bound": {"r²SCAN": -2.33, "PBEsol": -2.28, "RPBE": -2.14}, "easiest_top_over_the_lowest_state_in_the_perfect_crystal_eV": {"r²SCAN": -1.64, "PBEsol": -1.52, "RPBE": -1.4}, "easiest_direction_less_the_perfect_crystal_eV": {"r²SCAN": -0.93, "PBEsol": -0.81, "RPBE": -0.73}, "agreement": "The methods agree on the sign. In r²SCAN, PBEsol and RPBE the activation energy is lower along the boundary. They span 0.20 eV, or 22% of the largest.", "with_the_segregation_energy_counted": {"about": "That difference plus the segregation energy is the change in the activation energy of the flux of C, while it's dilute and in equilibrium with the perfect crystal. A strongly bound one soon fills its sites, and then gains less.", "easiest_direction_less_the_perfect_crystal_eV": {"r²SCAN": -3.25, "PBEsol": -3.09, "RPBE": -2.87}, "agreement": "The methods agree on the sign. In r²SCAN, PBEsol and RPBE that flux has a lower activation energy along the boundary. They span 0.38 eV, or 12% of the largest."}, "log10_rates": {"about": "The common logarithm of (kT/h) exp(−E/kT), per second, with that activation energy as E. The prefactor is assumed, and entropies and correlation are left out, so it may be off by a few powers of ten.", "at_100_C": {"easiest direction": {"r²SCAN": 3.7, "PBEsol": 2.8, "RPBE": 2.9, "spread": 0.9}, "perfect crystal": {"r²SCAN": -8.9, "PBEsol": -8.2, "RPBE": -7.1, "spread": 1.8}}, "at_400_C": {"easiest direction": {"r²SCAN": 8.1, "PBEsol": 7.5, "RPBE": 7.6, "spread": 0.6}, "perfect crystal": {"r²SCAN": 1.1, "PBEsol": 1.5, "RPBE": 2.1, "spread": 1.0}}}}, "structures": {"of": "C as an interstitial, at the boundary, relaxed in r²SCAN", "cell_A": [[10.9777, 0.0, 0.0], [-4.574, 9.3292, 0.0], [0.0, 0.0, 25.4764]], "boundary_at_z_A": 12.74, "symbols": "W W W W W W W W W W W W W W W W W W W W W W W W W W W W W W W W W W W W W W W W W W W W W W W W W W W W W W W W W W W W W W W W W W W W W W W W W W W W W W W W W W W W W W W W W W W W W W W W W W W W W W W W W W W W W W W W W W W W W W W W W W W W W W W W W W W W W W W W W W W W W W W W W W W W W W W W W W W W W W W W C", "lowest_form_A": [[3.29, 6.34, 0.62], [2.52, 8.93, 0.95], [0.81, 2.22, 1.76], [1.27, 6.88, 23.72], [2.06, 4.26, 24.53], [2.83, 1.67, 24.85], [6.03, 6.34, 0.62], [5.27, 8.93, 0.95], [3.55, 2.22, 1.76], [4.01, 6.88, 23.72], [4.81, 4.26, 24.53], [5.58, 1.67, 24.85], [8.78, 6.34, 0.62], [8.01, 8.93, 0.95], [6.3, 2.22, 1.76], [6.76, 6.88, 23.72], [7.55, 4.26, 24.53], [8.32, 1.67, 24.85], [11.52, 6.34, 0.62], [10.76, 8.93, 0.95], [9.04, 2.22, 1.76], [9.5, 6.88, 23.72], [10.3, 4.26, 24.53], [11.06, 1.67, 24.85], [2.46, 4.63, 2.37], [1.57, 7.19, 2.97], [2.53, 0.34, 3.51], [1.6, 2.86, 4.22], [0.67, 5.38, 4.83], [2.49, 7.89, 5.43], [0.68, 1.06, 6.03], [2.5, 3.59, 6.7], [1.6, 6.09, 7.3], [3.42, 8.6, 7.9], [1.58, 1.79, 8.52], [0.65, 4.3, 9.22], [2.53, 6.79, 9.76], [0.72, 0.02, 10.37], [2.38, 2.44, 10.98], [1.63, 5.03, 11.72], [0.82, 7.63, 12.11], [0.37, 3.04, 13.36], [1.13, 0.41, 13.67], [2.88, 7.15, 14.52], [1.28, 4.7, 15.18], [2.09, 2.14, 15.71], [1.14, 9.01, 16.26], [2.07, 6.49, 16.99], [3.0, 3.95, 17.59], [1.16, 1.44, 18.17], [2.98, 8.28, 18.78], [1.16, 5.74, 19.45], [2.05, 3.24, 20.05], [0.23, 0.73, 20.65], [2.07, 7.54, 21.26], [2.99, 5.02, 21.97], [1.12, 2.53, 22.5], [2.93, 9.3, 23.11], [5.21, 4.63, 2.37], [4.31, 7.19, 2.97], [5.27, 0.34, 3.51], [4.34, 2.86, 4.22], [3.42, 5.38, 4.83], [5.24, 7.89, 5.43], [3.43, 1.06, 6.03], [5.24, 3.59, 6.7], [4.35, 6.09, 7.3], [6.17, 8.6, 7.9], [4.33, 1.79, 8.51], [3.41, 4.3, 9.21], [5.27, 6.79, 9.76], [3.47, 0.02, 10.37], [5.12, 2.44, 10.98], [4.32, 5.05, 11.78], [3.57, 7.64, 12.12], [3.13, 3.0, 13.36], [3.88, 0.4, 13.68], [5.59, 7.13, 14.5], [3.95, 4.71, 15.11], [4.84, 2.15, 15.72], [3.88, 9.0, 16.26], [4.82, 6.48, 16.97], [5.74, 3.96, 17.57], [3.91, 1.44, 18.18], [5.72, 8.27, 18.77], [3.9, 5.74, 19.45], [4.8, 3.24, 20.05], [2.97, 0.73, 20.65], [4.81, 7.54, 21.26], [5.74, 5.02, 21.97], [3.86, 2.53, 22.5], [5.67, 9.3, 23.11], [7.95, 4.63, 2.37], [7.06, 7.19, 2.97], [8.01, 0.34, 3.51], [7.09, 2.86, 4.22], [6.16, 5.38, 4.83], [7.98, 7.89, 5.43], [6.17, 1.06, 6.03], [7.98, 3.59, 6.7], [7.09, 6.09, 7.3], [8.91, 8.6, 7.9], [7.07, 1.79, 8.51], [6.14, 4.31, 9.22], [8.02, 6.79, 9.76], [6.2, 0.02, 10.38], [7.86, 2.44, 10.96], [7.07, 5.06, 11.79], [6.3, 7.65, 12.12], [5.86, 2.99, 13.35], [6.62, 0.39, 13.69], [8.32, 7.16, 14.5], [6.69, 4.71, 15.1], [7.59, 2.16, 15.72], [6.62, 9.0, 16.25], [7.56, 6.47, 16.96], [8.48, 3.96, 17.56], [6.65, 1.45, 18.18], [8.46, 8.27, 18.77], [6.65, 5.74, 19.44], [7.54, 3.24, 20.04], [5.72, 0.73, 20.65], [7.56, 7.54, 21.26], [8.48, 5.02, 21.96], [6.61, 2.53, 22.5], [8.42, 9.3, 23.11], [10.7, 4.63, 2.37], [9.8, 7.19, 2.97], [10.76, 0.34, 3.51], [9.83, 2.86, 4.22], [8.9, 5.38, 4.83], [10.73, 7.89, 5.43], [8.92, 1.06, 6.03], [10.73, 3.59, 6.7], [9.83, 6.09, 7.3], [11.66, 8.6, 7.9], [9.81, 1.79, 8.51], [8.88, 4.3, 9.2], [10.76, 6.79, 9.76], [8.95, 0.02, 10.37], [10.61, 2.43, 10.98], [9.8, 5.07, 11.79], [9.03, 7.68, 12.12], [8.55, 2.95, 13.35], [9.38, 0.41, 13.68], [11.1, 7.15, 14.52], [9.44, 4.72, 15.03], [10.33, 2.15, 15.71], [9.37, 9.0, 16.26], [10.29, 6.47, 16.96], [11.22, 3.96, 17.57], [9.4, 1.45, 18.18], [11.2, 8.27, 18.78], [9.39, 5.74, 19.44], [10.28, 3.24, 20.05], [8.46, 0.73, 20.65], [10.3, 7.54, 21.26], [11.23, 5.02, 21.97], [9.35, 2.53, 22.5], [11.16, 9.3, 23.11], [0.09, 5.19, 13.48]], "top_of_the_easiest_route_A": [[3.29, 6.34, 0.62], [2.52, 8.93, 0.95], [0.81, 2.22, 1.76], [1.27, 6.88, 23.72], [2.06, 4.26, 24.53], [2.83, 1.67, 24.85], [6.03, 6.34, 0.62], [5.27, 8.93, 0.95], [3.55, 2.22, 1.76], [4.01, 6.88, 23.72], [4.81, 4.26, 24.53], [5.58, 1.67, 24.85], [8.78, 6.34, 0.62], [8.01, 8.93, 0.95], [6.3, 2.22, 1.76], [6.76, 6.88, 23.72], [7.55, 4.26, 24.53], [8.32, 1.67, 24.85], [11.52, 6.34, 0.62], [10.76, 8.93, 0.95], [9.04, 2.22, 1.76], [9.5, 6.88, 23.72], [10.3, 4.26, 24.53], [11.06, 1.67, 24.85], [2.46, 4.62, 2.36], [1.56, 7.18, 2.97], [2.52, 0.33, 3.51], [1.6, 2.84, 4.22], [0.67, 5.36, 4.82], [2.49, 7.86, 5.43], [0.68, 1.03, 6.03], [2.49, 3.55, 6.7], [1.6, 6.05, 7.29], [3.42, 8.56, 7.91], [1.58, 1.74, 8.52], [0.64, 4.24, 9.2], [2.52, 6.75, 9.75], [0.73, -0.05, 10.38], [2.4, 2.38, 10.99], [1.58, 4.96, 11.69], [0.81, 7.49, 12.12], [0.39, 3.01, 13.35], [1.15, 0.46, 13.64], [2.88, 7.2, 14.54], [1.24, 4.76, 15.11], [2.1, 2.19, 15.71], [1.17, 9.09, 16.31], [2.07, 6.53, 16.98], [3.0, 4.0, 17.57], [1.17, 1.49, 18.17], [2.98, 8.31, 18.79], [1.16, 5.77, 19.45], [2.05, 3.27, 20.04], [0.23, 0.75, 20.65], [2.07, 7.55, 21.26], [3.0, 5.03, 21.96], [1.12, 2.54, 22.5], [2.93, 9.31, 23.11], [5.21, 4.63, 2.37], [4.31, 7.18, 2.97], [5.27, 0.33, 3.51], [4.34, 2.84, 4.22], [3.41, 5.36, 4.83], [5.23, 7.86, 5.43], [3.42, 1.03, 6.03], [5.24, 3.55, 6.7], [4.34, 6.05, 7.3], [6.16, 8.56, 7.9], [4.32, 1.74, 8.52], [3.4, 4.26, 9.21], [5.27, 6.75, 9.76], [3.47, -0.05, 10.4], [5.12, 2.38, 10.99], [4.3, 5.01, 11.74], [3.55, 7.59, 12.12], [3.13, 3.04, 13.35], [3.9, 0.45, 13.65], [5.61, 7.17, 14.52], [3.95, 4.75, 15.11], [4.85, 2.2, 15.72], [3.9, 9.04, 16.26], [4.82, 6.51, 16.97], [5.74, 4.0, 17.57], [3.91, 1.49, 18.18], [5.72, 8.31, 18.78], [3.91, 5.77, 19.45], [4.8, 3.27, 20.05], [2.97, 0.75, 20.65], [4.81, 7.55, 21.26], [5.74, 5.03, 21.96], [3.86, 2.55, 22.5], [5.67, 9.31, 23.11], [7.95, 4.63, 2.36], [7.05, 7.18, 2.97], [8.01, 0.33, 3.51], [7.08, 2.84, 4.21], [6.16, 5.36, 4.82], [7.98, 7.86, 5.43], [6.17, 1.03, 6.03], [7.98, 3.55, 6.69], [7.08, 6.06, 7.29], [8.91, 8.56, 7.91], [7.06, 1.74, 8.52], [6.13, 4.26, 9.21], [8.02, 6.73, 9.75], [6.19, -0.04, 10.39], [7.87, 2.38, 10.98], [7.04, 5.0, 11.74], [6.32, 7.59, 12.12], [5.87, 3.02, 13.36], [6.64, 0.43, 13.66], [8.33, 7.22, 14.54], [6.72, 4.75, 15.09], [7.61, 2.2, 15.71], [6.63, 9.04, 16.26], [7.56, 6.51, 16.97], [8.49, 4.0, 17.56], [6.66, 1.49, 18.18], [8.46, 8.31, 18.78], [6.65, 5.77, 19.44], [7.55, 3.27, 20.04], [5.72, 0.76, 20.65], [7.56, 7.55, 21.26], [8.49, 5.03, 21.96], [6.61, 2.54, 22.51], [8.42, 9.31, 23.11], [10.7, 4.63, 2.36], [9.8, 7.18, 2.97], [10.76, 0.33, 3.51], [9.83, 2.84, 4.22], [8.9, 5.36, 4.82], [10.72, 7.86, 5.43], [8.91, 1.03, 6.03], [10.73, 3.55, 6.69], [9.83, 6.05, 7.28], [11.65, 8.56, 7.9], [9.81, 1.74, 8.51], [8.87, 4.23, 9.16], [10.75, 6.74, 9.73], [8.94, -0.04, 10.38], [10.62, 2.36, 10.98], [9.76, 4.92, 11.68], [9.05, 7.58, 12.14], [8.6, 2.97, 13.35], [9.39, 0.42, 13.66], [11.13, 7.31, 14.63], [9.48, 4.79, 15.01], [10.34, 2.19, 15.7], [9.37, 9.06, 16.27], [10.3, 6.52, 17.0], [11.23, 4.0, 17.55], [9.41, 1.49, 18.17], [11.21, 8.31, 18.8], [9.4, 5.76, 19.45], [10.29, 3.27, 20.04], [8.47, 0.75, 20.65], [10.3, 7.55, 21.26], [11.23, 5.03, 21.96], [9.35, 2.54, 22.5], [11.16, 9.31, 23.11], [-0.47, 5.94, 13.27]]}, "run_times": ["search for forms and paths on the learned potential PET-MAD, 11 runs (128 to 161 atoms): 1 to 352 s each on 8 vCPUs (AMD EPYC, AMD EPYC 9755, Intel Xeon).", "search for forms and paths on the learned potential PET-MAD, 2 runs (160 to 161 atoms): 13 to 1,018 s each on 16 vCPUs (Intel Xeon, Intel Xeon 6975P-C).", "force constants on the learned potential PET-MAD, from which DFT's optimiser starts, 6 runs (160 to 161 atoms): 53 to 166 s each on 8 vCPUs (AMD EPYC, AMD EPYC 9755, Intel Xeon).", "r²SCAN relaxations of forms, paths and saddles in the DFT code, 7 runs (160 to 161 atoms): 17 to 135 s each on one H100.", "r²SCAN single point, with a search for lower electronic states, in the DFT code, 14 runs (129 to 161 atoms): 33 to 53 s each on one H100.", "PBEsol stresses of the perfect crystal, for its lattice, in the DFT code (1 atoms): 4 s on 16 vCPUs (AMD EPYC).", "PBEsol single point, with a search for lower electronic states, in the DFT code, 6 runs (160 to 161 atoms): 25 to 47 s each on one H100.", "RPBE stresses of the perfect crystal, for its lattice, in the DFT code (1 atoms): 5 s on 16 vCPUs (AMD EPYC).", "RPBE single point, with a search for lower electronic states, in the DFT code, 6 runs (160 to 161 atoms): 26 to 37 s each on one H100.", "r²SCAN relaxations of forms, paths and saddles in the DFT code, 3 runs (128 to 129 atoms): 178 to 253 s each on 8 vCPUs (AMD EPYC).", "r²SCAN single point, with a search for lower electronic states, in the DFT code, 2 runs (128 atoms): 259 to 277 s each on 16 vCPUs (AMD EPYC).", "PBEsol single point, with a search for lower electronic states, in the DFT code, 3 runs (128 to 129 atoms): 14 to 18 s each on one H200.", "RPBE single point, with a search for lower electronic states, in the DFT code, 3 runs (128 to 129 atoms): 14 to 17 s each on one H200.", "r²SCAN single point, with a search for lower electronic states, in the DFT code (129 atoms): 34 s on one H200.", "PBEsol single point, with a search for lower electronic states, in the DFT code (128 atoms): 101 s on 16 vCPUs (AMD EPYC).", "RPBE single point, with a search for lower electronic states, in the DFT code (128 atoms): 89 s on 16 vCPUs (AMD EPYC)."]}